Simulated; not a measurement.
{"formula": "Ba3InSe4Cl", "space_group": "I4/mcm", "property": "lattice thermal conductivity", "of": {"temperature_K": 300}, "method": {"name": "harmonic phonons by finite displacements in r²SCAN+rVV10", "program": "Our DFT code for the forces and phonopy 4.13 for the interpolation, with our own scripts for the force constants and sums", "known_error": "In our tests of r²SCAN, 11 of 136 crystals with a measured structure had an imaginary mode, and in 7 crystals whose lowest mode was at 20i to 73i cm⁻¹, VASP's lay within 9 cm⁻¹ of it."}, "notes": ["Wavevectors q are in the reciprocal axes of the conventional cell.", "The remaining notes are on the crystal's structure and ground state.", "The gap in r²SCAN+rVV10 is typically 20 to 30% too narrow, by our tests."], "caution": "Some of these results are doubtful; see the notes after them.", "values": {"conductivity_W_per_m_K": null}, "structure": {"cell": {"a": 8.527, "c": 15.142}, "sites": [["Ba", "4a", 0, 0, 0.25], ["Ba", "8h", 0.1527, 0.6527, 0], ["In", "4b", 0, 0.5, 0.25], ["Se", "16l", 0.1627, 0.6627, 0.3575], ["Cl", "4c", 0, 0, 0]], "relaxed_in": "r²SCAN+rVV10", "starting_structure": "a measured one from the Crystallography Open Database"}, "ground_state": {"method": "r²SCAN+rVV10", "program": "our DFT code", "energy_above_hull_meV_per_atom": 0, "magnetic_order": "none"}, "notes_on_the_results": {"notes": ["No conductivity was calculated, since the Boltzmann equation needs every phonon to be real.", "There are imaginary modes at 2 of the 4 wavevectors that were calculated. The lowest calculated mode is 30i cm⁻¹ at the zone-boundary point q = (0, 0, 1). It has 41% of its kinetic energy on Ba, 34% on Cl and 25% on Se. Cl moves furthest. So the crystal would distort at 0 K, unless zero-point motion prevents it. Heat can make such a structure stable, which harmonic phonons can't show."]}, "run_times": {"this_property": ["Our DFT code, r²SCAN+rVV10 single point (18 atoms, 4×4×4 k-mesh): 29 s on 4 vCPUs (AMD EPYC).", "Our DFT code, r²SCAN+rVV10 single point, 41 runs: from 19 s (18 atoms, 4×4×4 k-mesh) to 57 s (36 atoms, 32 k-points) on 16 vCPUs (AMD EPYC), summing to 28 min.", "Our DFT code, r²SCAN DFPT permittivity and Born charges with their ground state (18 atoms, 32 k-points, further k-points of its own for the field's response): 30 s on 16 vCPUs (AMD EPYC).", "phonopy, phonon spectrum and thermal properties from given force constants (18 atoms): 4 s on 4 vCPUs (AMD EPYC).", "phonopy, phonon density of states from given force constants (18 atoms): 4 s on 4 vCPUs (AMD EPYC).", "Together these used 7.5 vCPU-hours."]}}